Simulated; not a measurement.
{"formula": "Mg2Al2Te2S3", "space_group": "P-3m1", "property": "large polarons", "method": {"name": "r²SCAN+rVV10, by Fröhlich's model and Feynman's solution of it, from the band masses, the Born charges and the vibrations at Γ, with the response to a field in r²SCAN", "program": "dft", "known_error": "In our tests on six simple semiconductors and halides, the electrons' coupling lay within 20% of the value that follows from measurements in five (listed by Devreese, arXiv:cond-mat/0004497) and was half of it in CuCl (whose measured phonon we took from memory), and holes, edges of d or f bands and compounds of Pb, Bi or Po weren't tested."}, "notes": ["Spin–orbit coupling is left out. Where an edge is made of the levels of Te, other than s levels, it can change that carrier's mass severalfold, and the other values change with the mass.", "Masses are in electron masses, at the polar phonons' energy from each band edge, and α is the Fröhlich coupling. The model leaves out short-range forces, which can trap a carrier whatever its α.", "The remaining notes are on the crystal's structure and ground state.", "The gap in r²SCAN+rVV10 is typically 20 to 30% too narrow, by our tests.", "With spin–orbit coupling a gap in r²SCAN+rVV10 is usually too narrow, so it needn't be nearer the real one than the gap without."], "values": {"electron_frohlich_coupling": 1.01, "electron_polaron_binding_meV": 39, "electron_polaron_mass_m_e": 0.44, "hole_frohlich_coupling": 1.33, "hole_polaron_binding_meV": 52, "hole_polaron_mass_m_e": 0.99, "mean_longitudinal_polar_phonon_meV": 38}, "structure": {"cell": {"a": 3.939, "c": 16.065}, "sites": [["Mg", "2d", "1/3", "2/3", 0.0915], ["Al", "2d", "1/3", "2/3", 0.6945], ["Te", "2d", "1/3", "2/3", 0.3868], ["S", "1a", 0, 0, 0], ["S", "2d", "1/3", "2/3", 0.8296]], "relaxed_in": "r²SCAN+rVV10", "starting_structure": "a calculated one, made by putting other elements into a structure from the Materials Project or the Crystallography Open Database and relaxing it with the learned potential PET-OMat"}, "ground_state": {"method": "r²SCAN+rVV10", "program": "dft", "energy_above_hull_meV_per_atom": 34, "magnetic_order": "none"}, "notes_on_the_results": {"notes": ["ε∞ is 5.61 and ε₀ is 10.9, and 1/ε∞ − 1/ε₀, as a mean over directions, is 0.0850. The longitudinal polar modes that screen most lie between 18 and 42 meV.", "Electrons, at M: the conductivity mass is 0.36, and α uses ⟨√m⟩² = 0.39. Summed over the polar modes, α is 1.01, and with a mean phonon of 38 meV the length √(ħ/2mω) is 16.0 Å. The polaron is bound by 39.0 meV, and its mass is 0.44. With the band's anisotropy, the coupling adds to the polaron's mass, to first order, as α = 1.21 would in a round band. By direction and band, the masses run from about 0.18 to 0.75 or more, so one mass stands for them only roughly.", "Holes, at Γ: the conductivity mass is 0.72, and α uses ⟨√m⟩² = 0.71, over 2 bands. Summed over the polar modes, α is 1.33, and with a mean phonon of 38 meV the length √(ħ/2mω) is 11.8 Å. The polaron is bound by 52.1 meV, and its mass is 0.99. With the band's anisotropy, the coupling adds to the polaron's mass, to first order, as α = 1.68 would in a round band. By direction and band, the masses run from about 0.15 to 4.7 or more, so one mass stands for them only roughly.", "Each band within 0.12 eV of an edge is calculated out to 0.4 Å⁻¹ from it, and interpolated smoothly between the calculated directions. The conductivity mass is from the carriers' mean squared speed in those bands, by Boltzmann's weights. Their kT is set to two fifths of the phonons' energy, so that a parabolic band's current would be carried at that energy.", "For the coupling and the range of masses, a band is taken as a parabola in each direction, which understates α and the polaron's mass where it flattens further out. Where it doesn't reach the phonons' energy, the parabola is fitted where it comes nearest to that, and is rough. In the coupling, a split-off band counts by its Boltzmann factor at 300 K, or is left out if it's over 0.04 eV away and flat in some direction. A polaron's mass is the conductivity mass times the factor that Feynman's whole solution gives for the ellipsoid that best fits its band."]}, "run_times": {"this_property": ["r²SCAN+rVV10 finite-difference Γ-point phonons with their ground state (9 atoms, 72 k-points): 23 s on 16 vCPUs (Intel Xeon).", "r²SCAN DFPT permittivity and Born charges with their ground state (9 atoms, 72 k-points, 300-point k-mesh for the density and further k-points of its own for the field's response): 52 s on 4 vCPUs (Intel Xeon 6975P-C).", "r²SCAN+rVV10 single point with band energies (9 atoms, 72 k-points, bands at 98 k-points): 4 s on 16 vCPUs (Intel Xeon).", "r²SCAN+rVV10 single point with band energies (9 atoms, 72 k-points, bands at 56 k-points): 12 s on 4 vCPUs (Intel Xeon).", "r²SCAN+rVV10 single point with band energies (9 atoms, 72 k-points, bands at 169 k-points): 27 s on 4 vCPUs (Intel Xeon).", "Together these used 13 vCPU-minutes."]}}